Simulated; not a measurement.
{"formula": "CaCoB14", "space_group": "Imma", "property": "magnetic ordering temperature, exchange couplings and magnons", "method": {"name": "r²SCAN linear response, with a classical Monte Carlo", "program": "The DFT code and UppASD 6.0.2"}, "notes": ["The spins are turned slightly, with all the electrons free to relax, and the energy is mapped on E = −Σ J e·e over pairs of unit vectors, so a positive J favours parallel spins.", "The magnons are from linear spin-wave theory without anisotropy.", "The Curie–Weiss temperature is much rougher than an ordering temperature, and can have the wrong sign where couplings compete.", "A coupling's neighbours are the number of such pairs that an atom of its first site has, on average.", "With the same couplings, quantum spins S would have mean-field and Curie–Weiss temperatures (S + 1)/S times as large as these classical ones.", "The remaining notes are on the crystal's structure and ground state.", "r²SCAN puts the magnetic metals Cr, Fe and Co too low in energy beside many of their compounds, so one that has been made can seem unstable, most of all where that element is among its competing phases.", "r²SCAN can choose the wrong magnetic order, or give one to a crystal that really has none."], "caution": "Some of these results are doubtful; see the notes after them.", "values": {"neel_temperature_K": 311, "mean_field_temperature_K": 618, "curie_weiss_temperature_K": -746, "model_keeps_the_order": true, "magnon_bandwidth_meV": 124, "fastest_magnon_speed_km_per_s": 61, "slowest_magnon_speed_km_per_s": 31, "mean_spins_with_what_they_induce_μB": {"Co": 2.58}, "chief_couplings": [{"pair": "Co–Co", "distance_Å": 2.93, "neighbours": 2, "spins": "opposed", "J_meV": -66.4}, {"pair": "Co–Co", "distance_Å": 5.86, "neighbours": 2, "spins": "parallel", "J_meV": -1.4}, {"pair": "Co–Co", "distance_Å": 6.67, "neighbours": 4, "spins": "parallel", "J_meV": -1.7}, {"pair": "Co–Co", "distance_Å": 7.29, "neighbours": 4, "spins": "opposed", "J_meV": -7.5}, {"pair": "Co–Co", "distance_Å": 7.29, "neighbours": 4, "spins": "opposed", "J_meV": -2.2}]}, "structure": {"cell": {"a": 5.864, "b": 10.468, "c": 8.271}, "sites": [["Ca", "4e", 0, 0.25, 0.6406], ["Co", "4c", 0.25, 0.25, 0.25], ["B", "8h", 0, 0.0888, 0.1675], ["B", "8h", 0, 0.142, 0.3711], ["B", "8h", 0, 0.1659, 0.9665], ["B", "16j", 0.1599, 0.0581, 0.8387], ["B", "16j", 0.249, 0.08, 0.0456]], "relaxed_in": "r²SCAN", "starting_structure": "a calculated one from the Alexandria database"}, "ground_state": {"method": "r²SCAN", "program": "dft", "energy_above_hull_meV_per_atom": 76, "magnetic_order": "antiferromagnetic"}, "notes_on_the_results": {"notes": ["In this calculation it is an insulator, with a gap of 0.31 eV. That is judged on a k-mesh, between whose points so narrow a gap may close.", "All of one atom's couplings add up to: Co +160 meV. In such a sum each counts as positive where it favours this order. The model fades them out between 7 and 14 Å, and each sum is of the faded ones, though the chief couplings are given whole. In the model, parallel spins lie 176 meV per spin above this order, with the structure held.", "In the model this order is stable against every small turn, so no spiral, canting or other order lies lower.", "The response is on a k-mesh of 64 points, with a smearing of 0.05 eV.", "The remaining notes are on the crystal's structure and ground state.", "Calculated moments can open a gap as narrow as this crystal's in one that is really a metal, as r²SCAN's do in TaSe₂, though a real gap may also be wider."]}, "run_times": {"this_property": ["r²SCAN single point (64 atoms, 36 k-points, spin-polarised, light settings): 19 s on 16 vCPUs (Intel Xeon).", "r²SCAN single point with exchange couplings (64 atoms, 64 k-points, spin-polarised): 58 min on 16 vCPUs (Intel Xeon).", "UppASD, classical Heisenberg Monte Carlo temperature scan with the model's ground state and spin waves (4 spins and 192 couplings per cell, supercells of some thousands of spins): 2.0 min on 2 vCPUs (AMD EPYC).", "Together these used 16 vCPU-hours."]}}